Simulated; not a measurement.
{"formula": "CuGa2", "space_group": "Fm-3m", "property": "Bader charges", "method": {"name": "r²SCAN, with Bader's analysis of the density", "program": "our DFT code", "known_error": "In our tests on over 100 crystals, our DFT code's and VASP's mean charges of an element differed by 0.01 e in the median, and by about 0.3 e at most, in perchlorates, where our DFT code's match a calculation with all the electrons."}, "notes": ["A Bader charge is not an oxidation state: in a salt it's usually smaller, and in an alloy it also counts how the atoms share the space.", "Our own script averages the atoms' charges, and gives any maximum of the density on a bond between two like atoms of a non-metal or metalloid to those atoms.", "Electrons between the atoms, as in an electride, count as an atom's unless the density has a maximum there."], "structure": {"cell": {"a": 5.75}, "sites": [["Cu", "4a", 0, 0, 0], ["Ga", "8c", 0.25, 0.25, 0.25]], "relaxed_in": "r²SCAN", "starting_structure": "a calculated one from the Alexandria database"}, "values": {"mean_charges_e": {"Cu": -0.49, "Ga": 0.25}, "mean_basin_volumes_Å3": {"Cu": 14.8, "Ga": 16.4}}, "ground_state": {"method": "r²SCAN", "program": "our DFT code", "energy_above_hull_meV_per_atom": 0, "magnetic_order": "none"}, "run_times": {"this_property": ["Our DFT code, r²SCAN single point with Bader charges (3 atoms, 16×16×16 k-mesh): 5 s on 4 vCPUs (AMD EPYC)."]}}